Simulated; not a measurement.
{"formula": "PdPtCuSn", "space_group": "F-43m", "property": "Mössbauer parameters", "of": {"nucleus": "119Sn"}, "method": {"name": "r²SCAN", "program": "dft", "known_error": "In our tests its isomer shifts missed 27 measured ones by 0.12 mm/s on average, and its splittings were typically a quarter off, and too large for tin(II)."}, "notes": ["The parameters are for atoms at rest. Velocities are for the γ ray of 23.87 keV.", "The isomer shift is against CaSnO₃ or SnO₂, from the density at the nucleus by a straight line that is fitted to the measured shifts of 27 sites. How well it ranks similar crystals hasn't been tested.", "The values leave out spin–orbit coupling."], "values": {"sites": {"Sn": {"isomer_shift_mm_per_s": 1.25, "quadrupole_splitting_mm_per_s": 0}}}, "structure": {"cell": {"a": 6.284}, "sites": [["Pd", "4a", 0, 0, 0], ["Pt", "4b", 0.5, 0.5, 0.5], ["Cu", "4c", 0.25, 0.25, 0.25], ["Sn", "4d", 0.75, 0.75, 0.75]], "relaxed_in": "r²SCAN", "starting_structure": "a calculated one from the Alexandria database"}, "ground_state": {"method": "r²SCAN", "program": "dft", "energy_above_hull_meV_per_atom": 54, "magnetic_order": "none"}, "notes_on_the_results": {"notes": ["By Löwdin's projections, Sn's valence shell holds 1.35 s and 2.92 p electrons. These counts move charge from anions to cations, so they compare only between sites with like neighbours, and to about 0.03 electron. In a few test crystals an s electron was worth about +3.6 mm/s of shift, and a p electron −0.4."]}, "run_times": {"this_property": ["r²SCAN single point with electric field gradients, 2 runs (4 atoms): 20 s (19×19×19 k-mesh) and 35 s (25×25×25 k-mesh) on 4 vCPUs (AMD EPYC).", "r²SCAN single point (4 atoms, 15×15×15 k-mesh): 43 s on 4 vCPUs (Intel Xeon).", "Together these used 6.5 vCPU-minutes."]}}